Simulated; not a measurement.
{"formula": "GaCrF4", "space_group": "C2/c", "property": "a calculation that gave no result", "of": {"calculation": "magnetocrystalline anisotropy", "settings": {"functional": "r2SCAN", "self-consistent": false}}, "method": {"name": "magnetocrystalline anisotropy, for the crystal as relaxed in r²SCAN+U (U = 1 eV on Cr)", "program": "dft"}, "notes": ["The remaining notes are on the crystal's structure and ground state.", "In our tests on five chlorides and bromides, the gap in r²SCAN with a U was up to 1.5 eV too narrow. We have tested no fluoride, whose gap may be several eV too narrow.", "r²SCAN+U can choose the wrong magnetic order, or give one to a crystal that really has none."], "structure": {"cell": {"a": 12.758, "b": 4.884, "c": 5.392, "beta": 106.61}, "sites": [["Ga", "4e", 0, 0.2454, 0.25], ["Cr", "4c", 0.25, 0.25, 0], ["F", "8f", 0.107, 0.1007, 0.9345], ["F", "8f", 0.2056, 0.446, 0.6756]], "relaxed_in": "r²SCAN+U (U = 1 eV on Cr)", "starting_structure": "a calculated one from the Alexandria database"}, "ground_state": {"method": "r²SCAN+U", "program": "dft", "energy_above_hull_meV_per_atom": 95, "magnetic_order": "antiferromagnetic"}, "notes_on_the_results": {"notes": ["The anisotropy is not settled, since second variation comes out unstable, and self-consistent runs alone aren't made for an order of so low a symmetry. The finest k-mesh has 60 points, with a smearing of 0.05 eV. An unstable response may be the method's fault, or the calculated collinear order may be no minimum."]}, "run_times": {"this_calculation": ["r²SCAN single point with force-theorem magnetic anisotropy, stopped by an error, 3 runs (12 atoms, 60 k-points, spin-polarised): 22 to 43 s each on 16 vCPUs (AMD EPYC), summing to 88 s.", "r²SCAN single point (12 atoms, 60 k-points, spin-polarised): 29 s on 4 vCPUs (AMD EPYC).", "pymatgen, Ewald sums of magnetic dipoles: 2 s on 4 vCPUs (AMD EPYC).", "Together these used 26 vCPU-minutes."]}}